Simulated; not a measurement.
{"formula": "CuCo(SO4)2", "space_group": "P2_1/c", "property": "band gap", "method": {"name": "HSE06, without phonons or spin–orbit coupling", "program": "dft", "known_error": "In our tests on 44 magnetic insulators of 3d metals, HSE06 missed the measured gap, mostly an edge of absorption, by 0.7 eV on average, and was usually too wide."}, "notes": ["Excitations within a partly filled d shell can absorb light far below this gap.", "Coordinates of k are in the reciprocal axes of the conventional cell.", "The remaining notes are on the crystal's structure and ground state.", "r²SCAN+U can choose the wrong magnetic order, or give one to a crystal that really has none."], "values": {"band_gap_eV": 3.21, "gap_type": "indirect, but nearly direct", "valence_top_at": "zone-boundary point k = (0.5, 0.5, −0.5)", "conduction_bottom_at": "zone-boundary point k = (0, 0.5, 0.5)", "least_direct_gap_eV": 3.23, "least_direct_gap_at": "zone-boundary point k = (0.5, 0.5, −0.5)", "sizes_of_the_largest_moments_within_atomic_spheres_μB": {"Co": 2.63, "Cu": 0.79}}, "structure": {"cell": {"a": 4.843, "b": 8.45, "c": 7.97, "beta": 122.2}, "sites": [["Cu", "2a", 0, 0, 0], ["Co", "2d", 0.5, 0, 0.5], ["S", "4e", 0.1903, 0.1828, 0.7283], ["O", "4e", 0.1201, 0.6365, 0.9486], ["O", "4e", 0.1873, 0.1379, 0.2412], ["O", "4e", 0.2355, 0.1231, 0.915], ["O", "4e", 0.4685, 0.1316, 0.716]], "relaxed_in": "r²SCAN+U (U = 2.3 eV on Co)", "starting_structure": "a guess, made by putting other elements into another crystal's structure, and relaxing or resizing it with learned potentials"}, "ground_state": {"method": "r²SCAN+U", "program": "dft", "energy_above_hull_meV_per_atom": 0, "band_gap_eV": 1.39, "magnetic_order": "antiferromagnetic"}, "run_times": {"this_property": ["HSE06 single point with band energies (24 atoms, 24 k-points, bands at 4 k-points, spin-polarised): 2.1 min on 16 vCPUs (AMD EPYC)."]}}